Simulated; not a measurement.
{"formula": "LaCuAuIn", "space_group": "F-43m", "property": "orbital make-up of the electronic states", "method": {"name": "r²SCAN, with Löwdin's projections of the states", "program": "our DFT code", "known_error": "In our tests on 61 crystals, our DFT code and VASP agreed within 0.05 eV on a centre and 1 point on a share nine times in ten, but another choice of orbitals often changes a share by 10 to 60% of itself, and typically moves a centre by 0.1 eV, or by 0.3 for an early metal's d and 0.7 for a metal's p."}, "notes": ["Our DFT code projects the states on free atoms' orbitals, made orthogonal by Löwdin's method, and our own script averages over energy, so counts and shares are approximate.", "A shell's centre is the mean energy of the middle 80% of its filled states, over all its element's atoms, and its marks are the means around their 10% and 90% points. Its count includes its share of the bonds, so a formally empty shell has one too.", "Energies are from the Fermi level, and states are counted down to −12 eV, or −17 for La 5d, In 5s and In 5p. A shell may have gaps between its marks, so its centre is a mean and needn't be a level. Weight in a distant band can pull a mark far out, and the centre too.", "Densities of states are of both spins, and are converged to about 5%, except beside narrow peaks and in dips. Those at the Fermi level are averaged over about 0.1 eV, so beside a steep edge they take in its tail.", "The rest of the states lies in shells that aren't named, such as most elements' outer s, or in no orbital, as between the atoms. Most metals' empty p shells aren't projected on, so their neighbours' counts and shares take in part of that weight.", "The d shell of La is wide enough to take in part of the neighbours' states, so its weight in the filled states and at the Fermi level can be too high.", "The f shell of La is empty in the free atom, so its count is mixed in from other states, and its weight in the filled states and at the Fermi level depends much on the projection.", "These states are calculated without spin–orbit coupling, which would split Au 5d and In 5p."], "structure": {"cell": {"a": 7.044}, "sites": [["La", "4a", 0, 0, 0], ["Cu", "4c", 0.25, 0.25, 0.25], ["Au", "4d", 0.75, 0.75, 0.75], ["In", "4b", 0.5, 0.5, 0.5]], "relaxed_in": "r²SCAN", "starting_structure": "a calculated one from the Open Quantum Materials Database"}, "values": {"filled_shells": {"La 5d": {"electrons_per_atom": 2.5, "centre_eV": -2.48, "lower_mark_eV": -5.7, "upper_mark_eV": -0.3}, "La 4f": {"electrons_per_atom": 0.2, "centre_eV": -2.26, "lower_mark_eV": -4.8, "upper_mark_eV": -0.3}, "Cu 3d": {"electrons_per_atom": 9.7, "centre_eV": -2.6, "lower_mark_eV": -3.0, "upper_mark_eV": -2.1}, "Au 5d": {"electrons_per_atom": 9.5, "centre_eV": -4.7, "lower_mark_eV": -5.3, "upper_mark_eV": -3.6}, "In 5s": {"electrons_per_atom": 1.3, "centre_eV": -5.51, "lower_mark_eV": -7.1, "upper_mark_eV": -1.8}, "In 5p": {"electrons_per_atom": 2.4, "centre_eV": -2.39, "lower_mark_eV": -6.2, "upper_mark_eV": -0.3}}, "states_at_the_fermi_level_per_eV_per_atom": 0.37, "mean_states_per_eV_per_atom_in_ranges_from_the_fermi_level": {"−1.5 to 0 eV": 0.49, "−0.3 to 0 eV": 0.56, "0 to 0.3 eV": 0.29, "0 to 1.5 eV": 0.36}, "shares_at_the_fermi_level_percent": {"La 5d": 40, "In 5p": 34, "Cu 3d": 7, "Au 5d": 4, "La 4f": 4, "In 5s": 1, "the rest": 11}, "states_at_the_fermi_level_per_eV_per_atom_of_its_element": {"La 5d": 0.6, "La 4f": 0.054, "Cu 3d": 0.099, "Au 5d": 0.067, "In 5s": 0.016, "In 5p": 0.5}}, "ground_state": {"method": "r²SCAN", "program": "our DFT code", "energy_above_hull_meV_per_atom": 140, "magnetic_order": "none"}, "notes_on_the_results": {"notes": ["Within 1.5 eV of the Fermi level the density of states, per eV and atom and averaged over about 0.1 eV, is highest (0.94) at −0.35 eV. It stays above half of that from −0.62 to −0.08 eV. Within 1.5 eV of the Fermi level it is lowest (0.23) at +0.40 eV."]}, "run_times": {"this_property": ["Our DFT code, r²SCAN single point with density of states (4 atoms, 9×9×9 k-mesh, 16×16×16 k-mesh for the density of states): 25 s on 4 vCPUs (AMD EPYC)."]}}